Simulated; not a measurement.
{"formula": "MoIr2Al8", "space_group": "Immm", "property": "a calculation that gave no result", "of": {"calculation": "magnetocrystalline anisotropy", "settings": {"functional": "r2SCAN", "self-consistent": false}}, "method": {"name": "magnetocrystalline anisotropy, for the crystal as relaxed in r²SCAN", "program": "dft"}, "notes": ["The remaining notes are on the crystal's structure and ground state.", "r²SCAN can give a metal moments that are too large, or that the real one lacks, and can choose the wrong order."], "caution": "The crystal's structure or ground state is in some doubt; see the notes after the results.", "structure": {"cell": {"a": 4.043, "b": 7.453, "c": 11.008}, "sites": [["Mo", "2a", 0, 0, 0], ["Ir", "4i", 0, 0, 0.2987], ["Al", "4h", 0, 0.1876, 0.5], ["Al", "4j", 0.5, 0, 0.1501], ["Al", "8l", 0, 0.2801, 0.1598]], "relaxed_in": "r²SCAN", "starting_structure": "a calculated one from the Alexandria database"}, "ground_state": {"method": "r²SCAN", "program": "dft", "energy_above_hull_meV_per_atom": 12, "magnetic_order": "ferromagnetic", "kind_of_order_is_decided_in_this_method": false}, "notes_on_the_results": {"notes": ["The anisotropy is not settled, since the spins' response to spin–orbit coupling could not be solved.", "The remaining notes are on the crystal's structure and ground state.", "The magnetic order is undecided, since the lowest states are too close to rank with confidence."]}, "run_times": {"this_calculation": ["r²SCAN single point with force-theorem magnetic anisotropy, stopped by an error (11 atoms, 324 k-points, spin-polarised): 24 s on 16 vCPUs (AMD EPYC)."]}}